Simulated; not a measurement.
{"material": "Pd₃Pb on ZnO(000-1)", "family": "contacts to zinc oxide and gallium oxide", "design": {"semiconductor": "ZnO", "face": "(000-1)", "contact": "Pd3Pb"}, "name": "Pd₃Pb on ZnO(000-1)", "semiconductor": "ZnO", "semiconductor_face": "(000-1)", "contact": "Pd3Pb", "contact_structure": "relaxed from COD 1538795", "contact_space_group": "Pm-3m", "spin": "none, so any magnetic order is left out", "terminating_element": null, "segregated_element": null, "method": "Periodic cells of alternating semiconductor and contact, each with two interfaces and its own orientation of the contact, which takes the strain. The learned potential PET-MAD chose each cell's endings and arrangement. Our DFT code then relaxed all but the semiconductor's middle in r²SCAN (PAW, 480 eV). A barrier joins r²SCAN's Fermi level to the bulk's HSE06 band edges through the electrostatic potential in that middle, with spin–orbit coupling in the valence edge. It is the named face's, and the interface energy is the mean of that face's and the opposite one's. The interface energy is against the bulk semiconductor and the strained contact, whose strain energy is the learned potential's, at the chemical potentials given, which are in the middle of any range that is left free, and against the pure element for any added atoms. That with no reservoir has each cell at the potentials that favour it least, of those that the two crystals allow. A relaxation has settled once its forces are under 0.12 eV/Å and the next step promises under 0.03 eV, or once they are under 0.35 eV/Å and two steps have gained under 0.03 eV.", "check_against_measurements": {"summary": "This method failed its comparison with measurements on such contacts. Against published electron barriers of 28 contacts on ZnO and β-Ga₂O₃, it was 0.57 eV off (root mean square), and 0.28 eV too low on average. The difference between two contacts was 0.75 eV off, which is worse than the 0.25 eV of predicting none, as it makes barriers vary with the metal far more than measured ones do. Compounds and interface energies are unchecked. That comparison came before the search was made to favour stoichiometric faces, and a rerun of most of its cases was still worse than predicting none. The calculated gaps of ZnO and β-Ga₂O₃ are only 2.50 and 4.19 eV, against a measured 3.35 (as quoted in Allen's thesis, University of Canterbury, 2008) and 4.88 (as quoted by Mock et al., Physical Review B 96, 245205, 2017), so hole barriers are probably too low. So these values are this method's, and aren't known to be a real contact's.", "properties": {}}, "notes": ["on this polar face the barrier is rough, as the potential's slope in the semiconductor's middle is followed in a straight line to the face", "every interface is clean and at 0 K; the search lets the outer 3 to 4 Å of each crystal mix, which for a reactive metal can take up most or all of the contact, as that may be only 11 Å thick", "the search is short and can miss the lowest arrangement, and the barriers have no image lowering or band bending", "the k-mesh is shifted to leave out the zone's centre, so states at a band's very edge aren't sampled; a negative barrier means that the Fermi level lies in the band, and its size is rough", "VASP supplied the band edges' small steps from the k-mesh to the true extrema, and the spin–orbit shift", "in choosing the cells, any more or less O than a stoichiometric face has was priced at whichever end of the semiconductor's range of chemical potentials favours it least", "the search could add or remove outer atoms, so the element that meets the contact needn't be the one that usually ends this face"], "electron_barrier_eV": 0.75, "hole_barrier_eV": 1.75, "hse06_band_gap_eV": 2.5, "interface_energy_J_per_m2": 1.09, "interface_energy_with_no_reservoir_J_per_m2": 1.25, "values_are": "means over the cells", "cells_without_a_result": 0, "barrier_standard_error_eV": 0.31, "barrier_standard_error_is": "from these cells' scatter", "chemical_potentials_against_the_elements_eV": {"Zn": -1.64, "O": -1.64, "Pd": -0.22, "Pb": -0.65}, "cells": [{"contact_face": "(111)", "contact_strains_percent": [-2.6, -2.6], "area_angstrom2": 27.3, "formula": "O27Pb6Pd17Zn27", "electron_barrier_eV": 1.06, "hole_barrier_eV": 1.44, "interface_energy_J_per_m2": 1.12, "rough_electron_barrier_at_the_opposite_face_eV": 0.08, "k_mesh": [6, 6, 1], "largest_force_eV_per_angstrom": 0.098, "relaxation_settled": true, "thickest_mixed_layer_angstrom": 0.0, "contact_atoms": 23, "contact_atoms_over_3.6_angstrom_from_the_semiconductors": 16, "structure_from_the_learned_potential": {"lattice_angstrom": [[4.858, 2.805, 0.0], [-4.858, 2.805, 0.0], [-1.736, -0.004, 38.12]], "species": ["Pd", "Pd", "Pd", "Pb", "Pd", "Pd", "Pd", "Pb", "Zn", "Zn", "O", "O", "O", "Zn", "Zn", "Zn", "Zn", "O", "O", "O", "Zn", "Zn", "Zn", "O", "O", "O", "Zn", "Zn", "Zn", "O", "O", "O", "Zn", "Zn", "Zn", "O", "O", "O", "Zn", "Zn", "Zn", "O", "O", "O", "Zn", "Zn", "Zn", "O", "O", "O", "Zn", "Zn", "Zn", "O", "O", "O", "Zn", "Zn", "Zn", "O", "O", "O", "Pb", "Pd", "Pd", "Pd", "Pb", "Pd", "Pd", "Pb", "Pd", "Pd", "Pd", "Pb", "Pd", "Pd", "Pd"], "cartesian_positions_angstrom": [[2.439, 4.208, -15.623], [0.009, 2.815, -15.621], [-2.426, 4.211, -15.616], [0.007, 5.614, -15.581], [-0.789, 1.43, -13.171], [-3.219, 2.788, -13.171], [-0.824, 4.213, -13.171], [1.629, 2.809, -13.205], [0.003, 5.62, -10.977], [-1.615, 2.816, -10.941], [-0.039, 3.777, -10.111], [-1.574, 0.972, -10.111], [-3.235, 3.704, -10.113], [1.623, 2.818, -10.272], [-0.049, 3.775, -8.114], [-1.567, 0.97, -8.114], [-3.238, 3.688, -8.117], [1.621, 2.812, -7.594], [-1.618, 2.812, -7.475], [0.002, 0.007, -7.474], [-1.619, 2.808, -5.491], [0.0, 0.003, -5.49], [1.62, 2.808, -5.575], [1.62, 0.953, -4.915], [-1.631, 0.932, -4.915], [0.013, 3.736, -4.915], [1.619, 0.935, -2.929], [-1.619, 0.935, -2.929], [0.0, 3.74, -2.929], [-1.619, 2.805, -2.296], [0.0, 0.0, -2.296], [1.619, 2.805, -2.296], [-1.619, 2.805, -0.316], [0.0, 0.0, -0.316], [1.619, 2.805, -0.316], [1.619, 0.935, 0.316], [-1.619, 0.935, 0.316], [0.0, 3.74, 0.316], [1.619, 0.935, 2.296], [-1.619, 0.935, 2.296], [0.0, 3.74, 2.296], [-1.619, 2.805, 2.929], [0.0, 0.0, 2.929], [1.619, 2.805, 2.929], [-1.624, 2.803, 4.911], [0.001, -0.001, 4.911], [1.618, 2.797, 4.901], [1.618, 0.936, 5.542], [-1.625, 0.93, 5.527], [0.003, 3.736, 5.525], [0.019, 3.725, 7.499], [3.217, 3.723, 7.501], [1.617, 0.947, 7.525], [-1.613, 2.797, 8.102], [4.849, 2.797, 8.105], [1.617, 2.804, 8.194], [-1.574, 2.788, 10.064], [4.808, 2.783, 10.07], [1.613, 2.809, 10.209], [-3.24, 3.696, 10.654], [-0.019, 3.752, 10.759], [-1.611, 0.945, 10.749], [-3.236, 2.95, 12.842], [-1.032, 1.134, 12.871], [-0.449, 3.851, 12.926], [0.678, 1.378, 15.203], [3.114, 2.733, 15.163], [-1.706, 2.775, 15.256], [0.732, 4.188, 15.372], [-0.103, 2.809, 17.686], [-0.11, 0.017, 17.68], [2.322, 1.423, 17.624], [-2.515, 1.415, 17.686], [-3.346, 2.806, 20.069], [1.514, 2.802, 20.086], [-0.919, 1.4, 20.106], [-0.924, 4.208, 20.084]]}, "structure_relaxed_in_r2scan": {"lattice_angstrom": [[4.858, 2.805, 0.0], [-4.858, 2.805, 0.0], [-1.744, -0.011, 38.09]], "species": ["Pd", "Pd", "Pd", "Pb", "Pd", "Pd", "Pd", "Pb", "Zn", "Zn", "O", "O", "O", "Zn", "Zn", "Zn", "Zn", "O", "O", "O", "Zn", "Zn", "Zn", "O", "O", "O", "Zn", "Zn", "Zn", "O", "O", "O", "Zn", "Zn", "Zn", "O", "O", "O", "Zn", "Zn", "Zn", "O", "O", "O", "Zn", "Zn", "Zn", "O", "O", "O", "Zn", "Zn", "Zn", "O", "O", "O", "Zn", "Zn", "Zn", "O", "O", "O", "Pb", "Pd", "Pd", "Pd", "Pb", "Pd", "Pd", "Pb", "Pd", "Pd", "Pd", "Pb", "Pd", "Pd", "Pd"], "cartesian_positions_angstrom": [[2.448, 4.213, -15.624], [-0.003, 2.811, -15.618], [-2.415, 4.199, -15.614], [0.012, 5.61, -15.602], [-0.794, 1.415, -13.163], [-3.236, 2.78, -13.168], [-0.832, 4.216, -13.159], [1.616, 2.804, -13.276], [0.004, 5.614, -11.01], [-1.618, 2.808, -10.956], [-0.04, 3.765, -10.109], [-1.577, 0.966, -10.109], [-3.232, 3.698, -10.11], [1.622, 2.81, -10.313], [-0.05, 3.774, -8.134], [-1.565, 0.969, -8.133], [-3.237, 3.683, -8.134], [1.621, 2.809, -7.586], [-1.618, 2.809, -7.465], [0.002, 0.004, -7.465], [-1.619, 2.807, -5.497], [0.001, 0.002, -5.496], [1.62, 2.807, -5.586], [1.62, 0.954, -4.907], [-1.633, 0.929, -4.907], [0.015, 3.734, -4.907], [1.619, 0.935, -2.929], [-1.619, 0.935, -2.929], [0.0, 3.74, -2.929], [-1.619, 2.805, -2.296], [0.0, 0.0, -2.296], [1.619, 2.805, -2.296], [-1.619, 2.805, -0.316], [0.0, 0.0, -0.316], [1.619, 2.805, -0.316], [1.619, 0.935, 0.316], [-1.619, 0.935, 0.316], [0.0, 3.74, 0.316], [1.619, 0.935, 2.296], [-1.619, 0.935, 2.296], [0.0, 3.74, 2.296], [-1.619, 2.805, 2.929], [0.0, 0.0, 2.929], [1.619, 2.805, 2.929], [-1.622, 2.805, 4.919], [0.003, -0.0, 4.919], [1.619, 2.798, 4.907], [1.62, 0.937, 5.539], [-1.624, 0.931, 5.522], [0.004, 3.736, 5.522], [0.023, 3.726, 7.507], [3.216, 3.726, 7.507], [1.622, 0.951, 7.534], [-1.609, 2.798, 8.094], [4.85, 2.8, 8.09], [1.62, 2.806, 8.191], [-1.574, 2.794, 10.068], [4.819, 2.795, 10.062], [1.619, 2.809, 10.226], [-3.233, 3.696, 10.651], [-0.014, 3.763, 10.74], [-1.601, 0.947, 10.75], [-3.247, 2.943, 12.863], [-1.0, 1.207, 12.876], [-0.487, 3.888, 12.92], [0.681, 1.355, 15.225], [3.106, 2.716, 15.14], [-1.702, 2.76, 15.253], [0.737, 4.178, 15.347], [-0.103, 2.8, 17.677], [-0.116, 0.003, 17.672], [2.324, 1.406, 17.619], [-2.517, 1.398, 17.664], [-3.355, 2.79, 20.023], [1.508, 2.785, 20.074], [-0.925, 1.385, 20.096], [-0.929, 4.189, 20.078]]}}, {"contact_face": "(100)", "contact_strains_percent": [-2.6, -6.2], "area_angstrom2": 45.4, "formula": "O45Pb12Pd29Zn45", "electron_barrier_eV": 0.44, "hole_barrier_eV": 2.06, "interface_energy_J_per_m2": 1.06, "rough_electron_barrier_at_the_opposite_face_eV": -0.2, "k_mesh": [6, 4, 1], "largest_force_eV_per_angstrom": 0.073, "relaxation_settled": true, "thickest_mixed_layer_angstrom": 0.0, "contact_atoms": 41, "contact_atoms_over_3.6_angstrom_from_the_semiconductors": 30, "structure_from_the_learned_potential": {"lattice_angstrom": [[4.858, 2.805, 0.0], [-6.478, 5.61, 0.0], [0.196, -3.013, 39.185]], "species": ["Pd", "Pd", "Pd", "Pd", "Pd", "Pd", "Pd", "Pd", "Pd", "Pb", "Pb", "Pb", "Zn", "Zn", "O", "O", "O", "Zn", "Zn", "O", "O", "Zn", "Zn", "Zn", "O", "O", "Zn", "Zn", "O", "O", "O", "Zn", "Zn", "Zn", "Zn", "Zn", "Zn", "O", "O", "O", "O", "O", "Zn", "Zn", "Zn", "Zn", "Zn", "O", "O", "O", "O", "O", "Zn", "Zn", "Zn", "Zn", "Zn", "O", "O", "O", "O", "O", "Zn", "Zn", "Zn", "Zn", "Zn", "O", "O", "O", "O", "O", "Zn", "Zn", "Zn", "Zn", "Zn", "O", "O", "O", "O", "O", "Zn", "Zn", "Zn", "Zn", "Zn", "O", "O", "O", "O", "O", "Zn", "Zn", "Zn", "Zn", "Zn", "O", "O", "O", "O", "O", "Pb", "Pb", "Pd", "Pd", "Pb", "Pd", "Pd", "Pd", "Pd", "Pd", "Pd", "Pb", "Pb", "Pb", "Pd", "Pd", "Pd", "Pd", "Pd", "Pd", "Pd", "Pd", "Pd", "Pb", "Pb", "Pb", "Pd", "Pd", "Pd"], "cartesian_positions_angstrom": [[3.542, 2.98, -15.535], [1.113, 1.576, -15.536], [-3.999, 4.85, -15.466], [2.198, 5.331, -15.468], [-0.249, 3.919, -15.483], [-1.586, 6.241, -15.48], [1.653, 3.423, -13.434], [-1.06, 8.135, -13.427], [-2.111, 4.392, -13.17], [0.329, 5.798, -13.326], [-3.463, 6.739, -13.349], [-0.759, 2.045, -13.349], [1.652, 2.849, -10.856], [-1.574, 8.435, -10.854], [-3.287, 3.721, -10.023], [1.668, 0.96, -10.18], [3.276, 3.786, -10.181], [-3.207, 5.537, -10.761], [-1.674, 2.884, -10.768], [-1.665, 6.588, -10.085], [0.007, 3.695, -10.087], [-0.07, 5.58, -10.46], [1.627, 0.95, -8.182], [3.25, 3.748, -8.183], [-3.256, 5.626, -7.502], [-1.619, 2.791, -7.502], [-1.65, 6.579, -8.078], [0.009, 3.705, -8.081], [-0.028, 5.6, -7.524], [1.652, 2.806, -7.532], [0.011, 0.037, -7.532], [-3.239, 3.745, -8.022], [-3.247, 5.621, -5.507], [-1.616, 2.796, -5.508], [-0.01, 5.607, -5.518], [0.003, 0.014, -5.536], [1.63, 2.805, -5.536], [1.615, 0.944, -4.912], [-3.242, 3.741, -4.923], [-1.621, 6.557, -4.921], [3.241, 3.737, -4.912], [0.006, 3.738, -4.921], [1.619, 0.935, -2.929], [-3.239, 3.74, -2.929], [-1.619, 6.545, -2.929], [3.239, 3.74, -2.929], [0.0, 3.74, -2.929], [-3.239, 5.61, -2.296], [-1.619, 2.805, -2.296], [0.0, 5.61, -2.296], [0.0, 0.0, -2.296], [1.619, 2.805, -2.296], [-3.239, 5.61, -0.316], [-1.619, 2.805, -0.316], [0.0, 5.61, -0.316], [0.0, 0.0, -0.316], [1.619, 2.805, -0.316], [1.619, 0.935, 0.316], [-3.239, 3.74, 0.316], [-1.619, 6.545, 0.316], [3.239, 3.74, 0.316], [0.0, 3.74, 0.316], [1.619, 0.935, 2.296], [-3.239, 3.74, 2.296], [-1.619, 6.545, 2.296], [3.239, 3.74, 2.296], [0.0, 3.74, 2.296], [-3.239, 5.61, 2.929], [-1.619, 2.805, 2.929], [0.0, 5.61, 2.929], [0.0, 0.0, 2.929], [1.619, 2.805, 2.929], [-3.238, 5.602, 4.907], [-1.623, 2.804, 4.907], [-0.001, 5.606, 4.905], [-0.002, -0.007, 4.903], [1.615, 2.802, 4.903], [1.618, 0.931, 5.527], [-3.242, 3.735, 5.546], [-1.619, 6.54, 5.539], [3.237, 3.737, 5.527], [-0.001, 3.738, 5.539], [-4.858, 6.537, 7.496], [3.238, 3.734, 7.497], [-0.0, 3.734, 7.513], [-1.619, 6.536, 7.513], [-3.25, 3.726, 7.524], [-3.241, 5.604, 8.135], [-1.62, 2.796, 8.136], [-6.478, 5.607, 8.136], [1.623, 2.796, 8.137], [-0.01, 5.597, 8.169], [-3.254, 5.617, 10.107], [-1.612, 2.774, 10.107], [0.013, 0.04, 10.104], [1.67, 2.781, 10.105], [-0.038, 5.578, 10.147], [-3.245, 3.727, 10.688], [-1.637, 6.558, 10.753], [0.011, 3.705, 10.755], [3.241, 3.74, 10.774], [-4.849, 6.531, 10.774], [-2.085, 7.242, 12.976], [0.378, 2.978, 12.976], [-4.693, 6.163, 13.022], [2.998, 4.064, 13.023], [-3.273, 3.713, 13.027], [-1.39, 3.242, 15.111], [-0.307, 6.986, 15.107], [1.044, 4.646, 15.11], [-2.744, 5.58, 15.114], [2.385, 2.307, 15.181], [-0.043, 0.902, 15.181], [-2.201, 7.45, 17.278], [-3.278, 3.707, 17.278], [0.501, 2.77, 17.279], [-4.626, 6.038, 17.28], [-0.849, 5.111, 17.233], [2.924, 4.182, 17.279], [-0.311, 6.977, 19.408], [-1.388, 3.241, 19.409], [2.387, 2.306, 19.417], [-0.042, 0.903, 19.418], [-2.736, 5.577, 19.407], [1.037, 4.641, 19.408], [-2.2, 7.447, 21.549], [-3.277, 3.705, 21.547], [0.501, 2.771, 21.57], [-4.631, 6.052, 21.535], [-0.843, 5.1, 21.534], [2.925, 4.175, 21.546]]}, "structure_relaxed_in_r2scan": {"lattice_angstrom": [[4.858, 2.805, 0.0], [-6.478, 5.61, 0.0], [0.194, -3.011, 39.188]], "species": ["Pd", "Pd", "Pd", "Pd", "Pd", "Pd", "Pd", "Pd", "Pd", "Pb", "Pb", "Pb", "Zn", "Zn", "O", "O", "O", "Zn", "Zn", "O", "O", "Zn", "Zn", "Zn", "O", "O", "Zn", "Zn", "O", "O", "O", "Zn", "Zn", "Zn", "Zn", "Zn", "Zn", "O", "O", "O", "O", "O", "Zn", "Zn", "Zn", "Zn", "Zn", "O", "O", "O", "O", "O", "Zn", "Zn", "Zn", "Zn", "Zn", "O", "O", "O", "O", "O", "Zn", "Zn", "Zn", "Zn", "Zn", "O", "O", "O", "O", "O", "Zn", "Zn", "Zn", "Zn", "Zn", "O", "O", "O", "O", "O", "Zn", "Zn", "Zn", "Zn", "Zn", "O", "O", "O", "O", "O", "Zn", "Zn", "Zn", "Zn", "Zn", "O", "O", "O", "O", "O", "Pb", "Pb", "Pd", "Pd", "Pb", "Pd", "Pd", "Pd", "Pd", "Pd", "Pd", "Pb", "Pb", "Pb", "Pd", "Pd", "Pd", "Pd", "Pd", "Pd", "Pd", "Pd", "Pd", "Pb", "Pb", "Pb", "Pd", "Pd", "Pd"], "cartesian_positions_angstrom": [[3.561, 2.984, -15.549], [1.133, 1.581, -15.55], [-4.002, 4.842, -15.486], [2.176, 5.313, -15.482], [-0.269, 3.901, -15.488], [-1.589, 6.232, -15.482], [1.656, 3.432, -13.465], [-1.028, 8.136, -13.461], [-2.188, 4.339, -13.231], [0.258, 5.751, -13.32], [-3.445, 6.752, -13.347], [-0.752, 2.031, -13.346], [1.65, 2.843, -10.886], [-1.576, 8.427, -10.886], [-3.272, 3.723, -10.014], [1.669, 0.95, -10.187], [3.274, 3.784, -10.187], [-3.205, 5.527, -10.786], [-1.672, 2.885, -10.784], [-1.662, 6.579, -10.091], [0.008, 3.693, -10.087], [-0.052, 5.584, -10.444], [1.627, 0.946, -8.204], [3.249, 3.746, -8.203], [-3.257, 5.627, -7.493], [-1.616, 2.785, -7.492], [-1.653, 6.58, -8.094], [0.011, 3.698, -8.092], [-0.028, 5.597, -7.523], [1.654, 2.801, -7.526], [0.011, 0.036, -7.527], [-3.232, 3.746, -8.026], [-3.248, 5.622, -5.51], [-1.615, 2.794, -5.509], [-0.01, 5.606, -5.525], [0.003, 0.014, -5.544], [1.632, 2.803, -5.543], [1.613, 0.943, -4.905], [-3.242, 3.74, -4.919], [-1.62, 6.556, -4.916], [3.241, 3.734, -4.905], [0.008, 3.737, -4.916], [1.619, 0.935, -2.929], [-3.239, 3.74, -2.929], [-1.619, 6.545, -2.929], [3.239, 3.74, -2.929], [0.0, 3.74, -2.929], [-3.239, 5.61, -2.296], [-1.619, 2.805, -2.296], [0.0, 5.61, -2.296], [0.0, 0.0, -2.296], [1.619, 2.805, -2.296], [-3.239, 5.61, -0.316], [-1.619, 2.805, -0.316], [0.0, 5.61, -0.316], [0.0, 0.0, -0.316], [1.619, 2.805, -0.316], [1.619, 0.935, 0.316], [-3.239, 3.74, 0.316], [-1.619, 6.545, 0.316], [3.239, 3.74, 0.316], [0.0, 3.74, 0.316], [1.619, 0.935, 2.296], [-3.239, 3.74, 2.296], [-1.619, 6.545, 2.296], [3.239, 3.74, 2.296], [0.0, 3.74, 2.296], [-3.239, 5.61, 2.929], [-1.619, 2.805, 2.929], [0.0, 5.61, 2.929], [0.0, 0.0, 2.929], [1.619, 2.805, 2.929], [-3.236, 5.602, 4.91], [-1.622, 2.807, 4.91], [0.001, 5.607, 4.907], [-0.0, -0.006, 4.907], [1.616, 2.803, 4.907], [1.62, 0.931, 5.524], [-3.242, 3.735, 5.547], [-1.618, 6.539, 5.538], [3.238, 3.738, 5.524], [-0.001, 3.739, 5.538], [-4.852, 6.538, 7.499], [3.241, 3.739, 7.499], [-0.002, 3.74, 7.517], [-1.615, 6.534, 7.517], [-3.251, 3.726, 7.531], [-3.238, 5.604, 8.136], [-1.619, 2.799, 8.137], [-6.476, 5.607, 8.122], [1.623, 2.798, 8.122], [-0.009, 5.598, 8.181], [-3.244, 5.617, 10.113], [-1.608, 2.785, 10.114], [0.015, 0.034, 10.093], [1.664, 2.789, 10.092], [-0.031, 5.584, 10.17], [-3.239, 3.732, 10.709], [-1.637, 6.566, 10.764], [0.018, 3.702, 10.765], [3.243, 3.738, 10.744], [-4.85, 6.537, 10.743], [-2.111, 7.27, 12.998], [0.402, 2.942, 12.998], [-4.679, 6.121, 12.999], [2.982, 4.099, 12.999], [-3.278, 3.708, 13.05], [-1.391, 3.237, 15.084], [-0.313, 6.979, 15.082], [1.046, 4.645, 15.081], [-2.751, 5.571, 15.085], [2.388, 2.305, 15.134], [-0.039, 0.901, 15.137], [-2.204, 7.449, 17.273], [-3.28, 3.704, 17.286], [0.503, 2.769, 17.273], [-4.628, 6.037, 17.233], [-0.851, 5.109, 17.172], [2.928, 4.18, 17.228], [-0.31, 6.976, 19.378], [-1.388, 3.238, 19.379], [2.386, 2.304, 19.39], [-0.042, 0.901, 19.391], [-2.731, 5.578, 19.376], [1.033, 4.637, 19.378], [-2.2, 7.448, 21.552], [-3.276, 3.703, 21.546], [0.496, 2.768, 21.573], [-4.629, 6.05, 21.487], [-0.844, 5.101, 21.485], [2.923, 4.172, 21.502]]}}], "notes_on_the_results": {"notes": ["the search could add or remove atoms at the chemical potentials given, as if from a reservoir, and the interface energy includes what that gained; had the two crystals been their only source, with pure elements left over, the same cells would give 1.25 J/m², or less if those elements reacted in turn"]}, "run_times": ["structure search with the learned potential PET-MAD, 2 runs (77 to 131 atoms): 453 to 495 s each on 16 vCPUs (AMD EPYC).", "r²SCAN relaxation in our DFT code, 2 runs (77 to 131 atoms): 99 to 250 s each on 16 vCPUs (AMD EPYC).", "r²SCAN single point in our DFT code (77 atoms): 344 s on 16 vCPUs (Intel Xeon).", "r²SCAN single point in our DFT code (131 atoms): 329 s on 16 vCPUs (Intel Xeon)."]}